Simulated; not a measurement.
{"material": "amorphous SiO₂/largely crystalline HfO₂ with an oxide layer of 75% Gd and 25% Mg", "family": "dipole layers between amorphous silica and largely crystalline hafnia", "design": {"dopant": "Gd", "codopant": "Mg", "share": 25}, "added_cations_1e14_per_cm2": {"Gd": 5.44, "Mg": 1.81}, "method": "Learned potentials made this structure. NEP89 quenched the two films, and PET-MAD relaxed them, and then, with every mass set to 25 u, melted the middle of the stack at 5000 K, held it at 3200 K for 4.5 ps, cooled it to 1400 K in 9 ps and then to 100 K, and relaxed it. r²SCAN in VASP at 420 eV (PAW, Γ point, dipole correction) then relaxed it for up to 12 steps, towards 0.12 eV/Å. Atoms tagged 0 stayed where the potentials put them, and those tagged 2 moved as one body. A threshold shift is the vacuum step of a blank, which is the same stack with a layer of HfO₂, less this stack's. The learned potential is poor for open 4f shells, so it melted Y in place of Gd, and only the DFT relaxation tells the two apart. There Gd is trivalent, with its 4f electrons held in the core, so their levels are left out of the gap. Our DFT code has no PAW file of Eu, Gd or Yb with 4f in the core, so VASP calculated these cells. The undoped ones are our DFT code's.", "check_against_measurements": "This method missed its check: for six elements, differences between mean shifts were 0.32 V off, where 0.25 was allowed and predicting no change gives 0.44. That supports a large change's direction, and not its size. The other quantities are unchecked. Measured with Gd alone, in other stacks: about −0.35 V from a cap of unknown dose, though +0.11 V without the gate's silicon overlayer (Caraveo-Frescas et al., Applied Physics Letters, 2012).", "limits": "There is no silicon channel, gate metal or fixed charge, and the layer was put at the interface by hand. The potentials have no explicit long-range electrostatics. PET-MAD's energies favour large dipoles more than r²SCAN's do, so it probably exaggerates differences between layers. The slab's free faces can set its gap. The melt's height is fixed by an assumed volume for each oxide, which the added thickness mostly repeats.", "note": "This is one small glass. Its step scatters from glass to glass by 0.6 to 1.2 V, depending on the layer, so only the mean of many is a prediction. A state's shares are of its weight inside VASP's PAW spheres, and another division would give other shares.", "zero_of_the_shifts": "The blank only adds HfO₂ to HfO₂, which should shift nothing, yet its vacuum step lies 0.26 ± 0.05 V from that of the stack with no layer, for an unknown cause. So the zero of these shifts is unsure by about that much, and those from the blank were mostly more negative than the measured ones.", "threshold_shift_of_all_cells_V": {"mean": -0.456, "standard_error": 0.075, "cells": 126, "mean_from_the_stack_with_no_layer": -0.186}, "r2SCAN": {"vacuum_step_hafnia_less_silica_eV": -0.908, "slab_gap_eV": 4.018, "highest_filled_state_shares": {"Si": 0.0, "O": 0.95, "Hf": 0.02, "Gd": 0.03, "Mg": 0.0}, "lowest_empty_state_shares": {"Si": 0.0, "O": 0.17, "Hf": 0.81, "Gd": 0.02, "Mg": 0.0}, "threshold_shift_V": -1.174, "largest_force_left_eV_per_angstrom": 0.099, "dopants": {"Gd": {"effective_coordination_number": 5.39, "oxygen_bond_angstrom": 2.349, "share_of_its_oxygens_on_Si": 0.36, "share_of_its_oxygens_on_Hf": 0.64}, "Mg": {"effective_coordination_number": 4.37, "oxygen_bond_angstrom": 1.988, "share_of_its_oxygens_on_Si": 0.44, "share_of_its_oxygens_on_Hf": 0.44}}, "Si_O_Si_bridges": 41, "oxygens_on_one_Si": 14, "O_O_bonds": 0}, "structure_from_the_learned_potentials": {"cell_angstrom": [10.5, 10.5, 29.0], "elements": "Si Si Si O O Si O Si O O O O O Si O Si O Si O O O Si O O Si O O O O O Si Si Si O Si Si O Si O O O O Si O Si O O O O O Si Si O O O Si Si O O O Si O O Si O O O O O O O O Hf O O O Hf O O O O O O O O O O O Hf Hf O O O O Hf O Hf Hf Hf Hf Hf O O O O Hf O Hf O Hf Hf O O O O Hf O O Hf O Hf Hf Hf O O Hf Hf O Hf Hf O O O O Hf O O O O O O O O O O Gd O Mg O O Gd O O O O Mg Gd O O Gd Gd Gd O", "tags": "1000001001111010101000100000111111001100000110100011111111101111011010001222122122122221111112211121212112121222112111222112211122122121112212211111111111111111111", "positions_angstrom": [[4.451, 4.94, 11.392], [4.351, 6.326, 8.866], [2.448, 8.462, 8.017], [2.838, 4.144, 6.177], [7.627, 9.33, 5.319], [5.653, 1.527, 7.766], [5.274, 0.651, 9.032], [7.677, 0.293, 6.013], [6.146, 0.677, 6.447], [3.732, 5.019, 12.844], [6.387, 7.645, 11.843], [3.916, 6.155, 10.421], [7.424, 9.823, 10.84], [7.079, 5.138, 6.119], [1.226, 9.51, 13.523], [1.261, 4.443, 6.427], [1.622, 3.469, 10.412], [0.442, 7.311, 6.368], [4.646, 9.59, 10.965], [1.574, 8.473, 6.633], [0.241, 3.421, 5.625], [9.214, 2.897, 5.942], [8.442, 5.83, 12.324], [8.537, 1.519, 5.283], [8.112, 7.9, 5.949], [5.745, 7.101, 8.707], [7.882, 7.853, 7.57], [10.353, 6.924, 7.818], [9.647, 4.093, 10.444], [9.774, 10.482, 12.0], [0.14, 7.513, 9.352], [9.033, 10.072, 10.617], [7.178, 6.302, 11.44], [0.572, 6.113, 10.101], [7.291, 6.694, 8.559], [4.309, 4.074, 6.855], [7.619, 1.626, 14.512], [6.982, 2.777, 13.53], [3.362, 9.729, 8.365], [4.557, 2.524, 7.168], [8.149, 4.062, 5.558], [8.451, 0.153, 7.431], [8.473, 1.536, 8.3], [9.616, 8.629, 10.014], [4.006, 10.461, 9.679], [7.405, 5.312, 7.711], [1.48, 8.414, 9.299], [3.285, 7.091, 7.931], [7.002, 2.208, 8.369], [9.685, 7.836, 5.515], [6.172, 9.253, 11.673], [9.262, 4.417, 12.041], [7.918, 6.516, 10.0], [4.17, 3.483, 10.727], [8.176, 3.278, 12.531], [8.829, 8.579, 18.981], [10.35, 10.37, 13.558], [9.11, 0.923, 9.684], [10.212, 6.18, 17.945], [4.376, 4.826, 8.29], [2.875, 2.543, 10.962], [6.073, 5.121, 11.449], [2.691, 2.149, 12.526], [0.572, 4.504, 9.675], [0.984, 4.418, 8.046], [2.977, 1.092, 10.204], [6.023, 9.824, 13.163], [9.368, 2.627, 7.54], [6.55, 3.804, 14.792], [7.318, 6.586, 5.385], [1.026, 5.926, 5.789], [5.529, 4.662, 5.93], [1.512, 10.323, 19.602], [3.786, 6.409, 21.895], [6.273, 1.163, 23.654], [3.786, 9.909, 21.896], [6.602, 3.092, 19.515], [6.316, 6.41, 21.697], [1.069, 6.405, 21.718], [5.079, 4.54, 19.935], [6.272, 4.661, 23.651], [3.474, 1.156, 23.715], [5.614, 1.254, 19.897], [8.713, 8.157, 23.717], [1.028, 4.656, 23.674], [6.273, 8.166, 23.647], [9.043, 2.902, 21.903], [3.08, 8.57, 16.844], [6.108, 9.908, 19.501], [3.615, 7.948, 18.644], [7.668, 4.84, 19.427], [10.452, 4.711, 20.047], [5.1, 8.144, 20.105], [6.315, 9.916, 21.693], [2.325, 6.406, 23.298], [7.659, 0.643, 16.805], [0.833, 6.47, 19.564], [9.873, 4.112, 18.143], [10.16, 1.154, 22.197], [7.606, 2.836, 16.354], [7.566, 9.908, 23.282], [5.08, 10.301, 15.393], [1.07, 9.908, 21.717], [3.465, 2.239, 16.748], [8.4, 2.506, 18.664], [2.325, 2.905, 23.297], [5.043, 6.497, 17.926], [10.158, 4.654, 22.2], [1.857, 8.362, 19.565], [7.566, 6.407, 23.284], [2.325, 9.907, 23.298], [9.042, 9.905, 21.901], [2.628, 6.097, 18.78], [3.802, 5.342, 15.688], [6.318, 2.906, 21.695], [9.394, 0.738, 18.032], [1.923, 3.51, 14.804], [8.106, 10.028, 19.355], [7.566, 2.904, 23.284], [3.473, 8.156, 23.714], [4.904, 4.659, 22.178], [1.339, 2.078, 16.138], [6.304, 6.221, 19.546], [1.07, 2.901, 21.715], [3.788, 2.908, 21.899], [7.224, 10.071, 15.058], [3.835, 0.193, 16.93], [3.382, 10.457, 18.99], [4.903, 8.16, 22.176], [4.906, 1.159, 22.177], [9.144, 9.678, 14.445], [1.029, 8.158, 23.675], [8.712, 4.654, 23.715], [7.566, 7.616, 18.845], [10.159, 8.157, 22.2], [2.454, 0.267, 15.446], [10.322, 0.91, 19.947], [8.603, 4.628, 16.597], [1.03, 1.158, 23.674], [8.716, 1.153, 23.716], [5.993, 3.199, 17.578], [9.043, 6.406, 21.905], [3.472, 4.658, 23.712], [0.966, 0.472, 17.7], [7.104, 8.084, 15.572], [9.157, 7.009, 16.183], [1.297, 3.654, 17.59], [0.981, 2.792, 13.22], [5.304, 9.322, 17.794], [5.545, 2.364, 12.967], [4.196, 3.402, 14.355], [9.805, 2.291, 16.698], [9.518, 8.976, 17.572], [0.117, 4.477, 12.904], [3.39, 7.978, 14.271], [1.691, 8.736, 15.329], [2.04, 5.828, 14.258], [0.596, 7.071, 15.268], [9.93, 8.086, 20.058], [3.66, 4.398, 17.709], [3.608, 10.051, 13.58], [4.948, 7.498, 15.802], [0.22, 1.341, 14.216]]}, "structure_after_r2SCAN": {"cell_angstrom": [10.5, 10.5, 29.0], "elements": "Si Si Si O O Si O Si O O O O O Si O Si O Si O O O Si O O Si O O O O O Si Si Si O Si Si O Si O O O O Si O Si O O O O O Si Si O O O Si Si O O O Si O O Si O O O O O O O O Hf O O O Hf O O O O O O O O O O O Hf Hf O O O O Hf O Hf Hf Hf Hf Hf O O O O Hf O Hf O Hf Hf O O O O Hf O O Hf O Hf Hf Hf O O Hf Hf O Hf Hf O O O O Hf O O O O O O O O O O Gd O Mg O O Gd O O O O Mg Gd O O Gd Gd Gd O", "tags": "1000001001111010101000100000111111001100000110100011111111101111011010001222122122122221111112211121212112121222112111222112211122122121112212211111111111111111111", "positions_angstrom": [[4.42, 4.88, 11.323], [4.351, 6.326, 8.866], [2.448, 8.462, 8.017], [2.838, 4.144, 6.177], [7.627, 9.33, 5.319], [5.653, 1.527, 7.766], [5.273, 0.659, 9.032], [7.677, 0.293, 6.013], [6.146, 0.677, 6.447], [3.687, 4.891, 12.753], [6.35, 7.593, 11.793], [3.89, 6.141, 10.406], [7.355, 9.726, 10.64], [7.079, 5.138, 6.119], [1.11, 9.461, 13.309], [1.261, 4.443, 6.427], [1.546, 3.414, 10.403], [0.442, 7.311, 6.368], [4.618, 9.549, 10.903], [1.574, 8.473, 6.633], [0.241, 3.421, 5.625], [9.214, 2.897, 5.942], [8.391, 5.758, 12.302], [8.537, 1.519, 5.283], [8.112, 7.9, 5.949], [5.745, 7.101, 8.707], [7.882, 7.853, 7.57], [10.353, 6.924, 7.818], [9.579, 4.085, 10.324], [9.586, 10.45, 11.958], [0.144, 7.496, 9.352], [8.965, 10.032, 10.539], [7.144, 6.253, 11.403], [0.56, 6.091, 10.101], [7.291, 6.694, 8.559], [4.309, 4.074, 6.855], [7.568, 1.549, 14.284], [6.886, 2.666, 13.298], [3.362, 9.729, 8.365], [4.557, 2.524, 7.168], [8.149, 4.062, 5.558], [8.451, 0.153, 7.431], [8.473, 1.536, 8.3], [9.612, 8.614, 9.969], [4.003, 10.456, 9.652], [7.405, 5.312, 7.711], [1.49, 8.388, 9.304], [3.285, 7.091, 7.931], [7.002, 2.208, 8.369], [9.685, 7.836, 5.515], [6.153, 9.196, 11.567], [9.181, 4.345, 11.926], [7.926, 6.504, 9.992], [4.111, 3.45, 10.603], [8.1, 3.191, 12.33], [8.647, 8.551, 18.718], [10.224, 10.275, 13.471], [9.106, 0.918, 9.669], [10.051, 6.148, 17.662], [4.376, 4.826, 8.29], [2.836, 2.507, 10.896], [6.042, 5.07, 11.355], [2.649, 2.058, 12.447], [0.541, 4.489, 9.648], [0.984, 4.418, 8.046], [2.941, 1.065, 10.136], [6.058, 9.817, 13.028], [9.368, 2.627, 7.54], [6.44, 3.703, 14.542], [7.318, 6.586, 5.385], [1.026, 5.926, 5.789], [5.529, 4.662, 5.93], [1.377, 10.281, 19.328], [3.623, 6.367, 21.588], [6.11, 1.121, 23.347], [3.623, 9.866, 21.59], [6.443, 3.053, 19.224], [6.153, 6.367, 21.391], [0.906, 6.363, 21.412], [4.914, 4.498, 19.657], [6.109, 4.618, 23.345], [3.311, 1.113, 23.408], [5.445, 1.219, 19.603], [8.55, 8.115, 23.411], [0.865, 4.614, 23.368], [6.11, 8.124, 23.341], [8.88, 2.86, 21.596], [3.009, 8.509, 16.54], [5.939, 9.873, 19.211], [3.449, 7.917, 18.352], [7.474, 4.812, 19.12], [10.275, 4.689, 19.762], [4.919, 8.114, 19.805], [6.152, 9.874, 21.387], [2.162, 6.364, 22.991], [7.517, 0.63, 16.61], [0.647, 6.449, 19.276], [9.701, 4.09, 17.877], [9.997, 1.112, 21.891], [7.486, 2.778, 16.114], [7.403, 9.865, 22.975], [5.006, 10.612, 15.13], [0.907, 9.865, 21.41], [3.28, 2.173, 16.579], [8.244, 2.486, 18.427], [2.162, 2.863, 22.991], [4.864, 6.461, 17.68], [9.994, 4.612, 21.893], [1.644, 8.34, 19.192], [7.403, 6.365, 22.978], [2.162, 9.864, 22.992], [8.879, 9.863, 21.594], [2.451, 6.091, 18.542], [3.646, 5.22, 15.487], [6.154, 2.863, 21.388], [9.238, 0.715, 17.818], [1.775, 3.39, 14.622], [7.934, 9.999, 19.098], [7.402, 2.861, 22.977], [3.31, 8.114, 23.407], [4.741, 4.617, 21.872], [1.178, 1.989, 15.972], [6.128, 6.19, 19.268], [0.907, 2.858, 21.409], [3.625, 2.866, 21.592], [7.094, 10.048, 14.9], [3.735, 0.162, 16.66], [3.241, 10.358, 18.715], [4.74, 8.118, 21.869], [4.742, 1.116, 21.871], [9.055, 9.553, 14.381], [0.866, 8.116, 23.368], [8.549, 4.611, 23.409], [7.382, 7.591, 18.598], [9.996, 8.114, 21.893], [2.341, 0.218, 15.22], [10.166, 0.863, 19.687], [8.452, 4.56, 16.321], [0.866, 1.116, 23.368], [8.552, 1.111, 23.41], [5.847, 3.132, 17.302], [8.88, 6.364, 21.599], [3.309, 4.616, 23.406], [0.802, 0.427, 17.46], [6.932, 8.065, 15.327], [9.052, 7.076, 15.869], [1.126, 3.613, 17.362], [0.867, 2.635, 13.055], [5.195, 9.322, 17.484], [5.457, 2.242, 12.728], [4.101, 3.199, 14.283], [9.654, 2.247, 16.488], [9.355, 8.954, 17.322], [0.051, 4.368, 12.772], [3.385, 8.027, 13.981], [1.677, 8.635, 15.023], [1.833, 5.601, 14.033], [0.535, 7.021, 15.008], [9.751, 8.04, 19.783], [3.469, 4.332, 17.552], [3.546, 10.107, 13.326], [4.82, 7.285, 15.498], [0.09, 1.25, 14.113]]}, "run_times": ["melt and quench of 2 cells with the learned potential PET-MAD, 64 runs (163 atoms): 2,871 to 4,697 s each on 4 vCPUs (AMD EPYC).", "r²SCAN relaxation in VASP, 126 runs (163 atoms): 988 to 4,144 s each on 16 vCPUs (AMD EPYC, Intel Xeon).", "HSE06 single point in VASP, 4 runs (163 atoms): 1,244 to 1,640 s each on 16 vCPUs (AMD EPYC, Intel Xeon)."]}